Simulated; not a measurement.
{"formula": "Zr2AuN", "space_group": "Cmcm", "property": "electric field gradients and quadrupole couplings", "method": {"name": "r²SCAN", "program": "dft", "known_error": "These runs use's own PAW data, which differ from the ground state's."}, "notes": ["The gradients are for atoms at rest. Vzz is the tensor's principal value of largest size. A coupling is the size of eQVzz/h, for the isotope's tabulated quadrupole moment Q (Stone, IAEA, INDC(NDS)-0833, 2021). A site's number counts its element's sites in the structure's order.", "Spin–orbit coupling is left out, which can move the gradients at and beside Au. In our tests it moved some heavy elements' by next to nothing, and Bi's in Bi₂Se₃ by over half."], "caution": "Some of these results are doubtful; see the notes after them.", "values": {"sites": {"Zr1": {"Vzz_1e21_V_per_m2": 4.79, "asymmetry": 0.91, "isotope": "91Zr", "quadrupole_coupling_size_MHz": 20.4, "highest_NQR_line_MHz": 5.47}, "Zr2": {"Vzz_1e21_V_per_m2": -1.35, "asymmetry": 0.96, "isotope": "91Zr", "quadrupole_coupling_size_MHz": 5.76, "highest_NQR_line_MHz": 1.53}, "Au": {"Vzz_1e21_V_per_m2": 26.5, "asymmetry": 0.03, "Vzz_axis": "along a", "isotope": "197Au", "quadrupole_coupling_size_MHz": 351, "highest_NQR_line_MHz": 176}, "N": {"Vzz_1e21_V_per_m2": -0.3, "asymmetry": 0.94, "isotope": "14N", "quadrupole_coupling_size_MHz": 0.149, "highest_NQR_line_MHz": 0.147}}}, "structure": {"cell": {"a": 3.259, "b": 17.184, "c": 4.579}, "sites": [["Zr", "4c", 0, 0.1061, 0.25], ["Zr", "4c", 0, 0.2876, 0.25], ["Au", "4c", 0, 0.4543, 0.25], ["N", "4c", 0, 0.697, 0.25]], "relaxed_in": "r²SCAN", "starting_structure": "a calculated one from the Alexandria database"}, "ground_state": {"method": "r²SCAN", "program": "dft", "energy_above_hull_meV_per_atom": 0, "magnetic_order": "none"}, "notes_on_the_results": {"notes": ["By Löwdin's projections in the DFT code, Au's d orbitals hold 9.56 electrons, and dxy + dx²−y² − (dxz + dyz)/2 − dz² is −0.07, with z along the axis of Vzz. These counts move charge from anions to cations, so they compare only between sites with like neighbours, and to about 0.03 electron. A positive imbalance makes Vzz more positive, but uneven p orbitals, which aren't counted, often outweigh it.", "The gradient at Au is less sure than the known error says. Those of linear gold(I) were 11 to 38% too small, and those of square-planar gold(III) up to 1.9 mm/s off, most of all where the measured one is near zero.", "At Zr1, Zr2 and N, a coarser mesh of k-points may change the gradient by up to a quarter, or by 0.04 × 10²¹ V/m² where it is small.", "Where the asymmetry is near 1, Vzz's sign and axis say little."]}, "run_times": {"this_property": ["r²SCAN single point with electric field gradients (8 atoms, 3,000 k-points): 1.9 min on 4 vCPUs (Intel Xeon).", "r²SCAN single point with electric field gradients on a coarser k-mesh as a check (8 atoms, 1,440 k-points): 77 s on 4 vCPUs (Intel Xeon).", "r²SCAN single point (8 atoms, 825 k-points): 22 s on 4 vCPUs (AMD EPYC).", "Together these used 14 vCPU-minutes."]}}